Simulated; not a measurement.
{"material": "amorphous Sb₂₄Si₁₁Se₃₆.₄Te₂₈.₆", "family": "chalcogenide glasses", "design": {"Ge": 0, "As": 0, "Sb": 24, "Si": 11, "Ga": 0, "chalcogens": {"Se": 56, "Te": 44}}, "nominal_atomic_percent": {"Sb": 24, "Si": 11, "Se": 36.4, "Te": 28.6}, "method": "One small cell of this glass, which a learned potential quenched from the melt. r²SCAN-D3 in the DFT code relaxed the atoms without spin, in a cell whose volume the potential had set, and HSE06 was run on the result. A gap lies between a cell's highest filled and lowest empty levels at Γ. The gap without tail states leaves about four orbitals per hundred atoms out of each band. The formation energy is from the elements' crystals, with no correction. The quench is many orders of magnitude faster than any real melt's, and the glass has no hydrogen or pores, so a deposited film may be denser or lighter. This composition may crystallise or unmix when it is really melted. In tests r²SCAN-D3 lowered the potential's resting cells by 20 to 75 meV/atom, so the potential's structures are approximate. No glass with Sb and without Ge was compared with measurements. In such selenides this potential has given Sb four Se at 2.72 Å, where measured Ge–Ga–Sb–Se glasses have three at 2.58 Å, so this network may be its artefact.", "check_against_measurements": "None of these values has been checked against measurements.", "atoms_in_the_cell": {"Sb": 20, "Se": 30, "Si": 9, "Te": 23}, "shows_crystalline_order": false, "formation_energy_ev_per_atom": -0.161, "relaxation": {"converged": true, "steps": 14, "energy_change_ev": -1.992, "largest_force_left_ev_per_angstrom": 0.044}, "structure_from_the_learned_potential": {"cubic_cell_side_angstrom": 14.004, "positions_angstrom": {"Sb": [[3.807, 13.479, 6.598], [6.999, 10.813, 13.019], [7.91, 13.054, 8.321], [1.389, 9.126, 10.859], [5.749, 3.829, 5.669], [13.709, 12.822, 7.886], [1.568, 13.887, 13.755], [3.438, 10.499, 0.575], [5.923, 13.902, 0.636], [12.594, 12.147, 2.25], [1.477, 1.682, 3.433], [9.228, 2.482, 10.182], [11.576, 5.167, 12.29], [10.489, 11.231, 5.358], [4.765, 8.877, 3.848], [13.089, 8.464, 6.376], [5.589, 4.259, 10.029], [9.915, 9.19, 2.078], [11.166, 2.265, 0.923], [12.17, 10.163, 13.091]], "Se": [[7.528, 2.06, 6.504], [6.859, 9.176, 6.468], [10.461, 0.41, 11.232], [13.047, 11.442, 5.004], [13.038, 9.635, 9.65], [4.075, 6.798, 5.392], [6.893, 7.485, 2.859], [13.161, 2.306, 13.208], [11.795, 4.821, 4.134], [6.073, 11.456, 9.364], [0.013, 5.303, 1.444], [7.196, 12.423, 5.833], [6.818, 5.748, 13.547], [4.678, 0.706, 4.373], [3.894, 5.43, 1.415], [9.881, 11.875, 2.769], [10.627, 7.012, 10.704], [0.549, 7.52, 4.407], [9.177, 9.481, 13.496], [11.902, 12.647, 13.691], [7.917, 13.219, 13.131], [9.357, 3.781, 12.41], [7.338, 5.561, 6.799], [1.547, 4.087, 4.672], [12.52, 9.37, 1.593], [0.281, 6.709, 11.401], [3.662, 4.444, 11.821], [0.86, 10.463, 13.005], [12.903, 6.279, 7.867], [2.771, 8.595, 2.212]], "Si": [[12.455, 1.454, 11.192], [7.441, 9.778, 8.646], [5.77, 7.184, 6.857], [4.569, 5.939, 13.274], [12.727, 7.379, 9.88], [6.885, 0.512, 4.984], [6.133, 5.687, 1.729], [13.97, 5.421, 3.737], [11.853, 4.667, 1.848]], "Te": [[11.186, 0.235, 7.244], [9.725, 10.862, 8.694], [7.215, 3.721, 2.888], [12.587, 1.122, 3.13], [3.938, 3.333, 7.984], [6.089, 11.233, 1.766], [10.515, 8.371, 5.173], [10.266, 6.247, 0.76], [6.578, 1.649, 10.77], [2.532, 11.594, 9.208], [0.291, 13.909, 10.524], [1.316, 0.806, 6.693], [2.738, 11.242, 5.145], [7.406, 7.784, 10.157], [2.75, 9.541, 7.395], [4.765, 7.443, 9.208], [2.587, 2.238, 0.877], [12.146, 2.75, 6.974], [1.867, 12.516, 2.27], [4.013, 13.065, 12.548], [4.161, 8.333, 12.515], [8.305, 0.788, 2.897], [12.57, 3.513, 9.697]]}}, "structure_relaxed_by_dft": {"cubic_cell_side_angstrom": 14.004, "positions_angstrom": {"Sb": [[3.779, 13.673, 6.96], [7.069, 10.971, 13.177], [8.241, 13.245, 8.245], [1.555, 8.911, 10.863], [5.494, 3.99, 6.126], [13.762, 12.767, 7.814], [1.498, 13.835, 13.712], [3.425, 10.379, 0.714], [5.583, 13.986, 0.558], [12.566, 12.088, 2.16], [1.215, 1.499, 3.381], [8.984, 2.504, 10.022], [11.477, 5.223, 11.867], [10.647, 11.11, 5.286], [5.15, 8.928, 3.984], [13.342, 8.403, 6.151], [5.513, 4.305, 10.33], [10.058, 9.004, 2.002], [11.051, 2.248, 0.62], [12.219, 10.155, 12.934]], "Se": [[7.292, 2.162, 6.759], [7.065, 9.259, 6.728], [10.137, 0.399, 11.032], [13.181, 11.217, 4.849], [13.323, 9.49, 9.438], [4.235, 7.059, 5.661], [7.094, 7.41, 2.859], [13.019, 2.257, 12.927], [11.622, 4.842, 3.794], [6.309, 11.751, 9.491], [13.977, 5.096, 1.198], [7.353, 12.67, 5.766], [6.774, 5.535, 13.612], [4.522, 0.896, 4.578], [4.107, 5.157, 1.829], [9.845, 11.628, 2.752], [10.764, 6.928, 10.073], [0.486, 7.358, 4.051], [9.13, 9.457, 13.477], [11.786, 12.58, 13.59], [7.875, 13.412, 13.427], [9.245, 3.945, 12.133], [7.28, 5.56, 7.234], [1.328, 3.886, 4.53], [12.633, 9.313, 1.426], [0.376, 6.562, 11.237], [3.58, 4.168, 12.129], [0.885, 10.354, 12.914], [13.497, 6.169, 7.598], [3.004, 8.688, 2.637]], "Si": [[12.246, 1.222, 10.986], [7.562, 9.983, 8.88], [5.895, 7.358, 7.221], [4.491, 5.661, 13.599], [12.977, 7.249, 9.548], [6.74, 0.759, 5.08], [6.36, 5.508, 1.846], [13.868, 5.26, 3.487], [11.745, 4.672, 1.509]], "Te": [[11.17, 0.214, 6.921], [9.885, 10.983, 8.781], [7.889, 4.123, 3.338], [12.369, 1.13, 2.922], [3.677, 3.749, 8.294], [6.043, 11.388, 1.896], [10.588, 8.266, 5.31], [10.22, 6.318, 0.376], [6.442, 1.662, 10.887], [2.362, 11.693, 9.043], [13.857, 13.37, 10.589], [1.23, 0.918, 6.8], [3.206, 11.509, 5.194], [7.359, 8.061, 10.491], [2.758, 9.662, 7.224], [4.826, 7.666, 9.496], [2.496, 2.152, 0.921], [11.71, 2.884, 6.994], [1.731, 12.376, 2.138], [3.946, 13.003, 12.473], [3.995, 8.022, 12.88], [7.985, 1.371, 2.927], [12.749, 3.271, 9.558]]}}, "run_times": ["a learned potential's quench at 0.5 K/ps in LAMMPS, 4 melts to a run, 4 runs (399 to 401 atoms): 4,521 to 5,922 s each on 4 vCPUs (AMD EPYC).", "a learned potential's quench of 6 small cells in LAMMPS (82 atoms): 234 s on 4 vCPUs (AMD EPYC).", "r²SCAN-D3 relaxation, 6 runs (77 to 83 atoms): 145 to 567 s each on 16 vCPUs (AMD EPYC, Intel Xeon).", "r²SCAN-D3 single point, 6 runs (77 to 83 atoms): 10 to 20 s each on 16 vCPUs (AMD EPYC, Intel Xeon).", "HSE06 single point, 6 runs (77 to 83 atoms): 29 to 60 s each on 16 vCPUs (AMD EPYC, Intel Xeon)."]}